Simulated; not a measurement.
{"formula": "Nb4B3C2", "space_group": "Cmcm", "property": "phonon spectrum", "method": {"name": "harmonic phonons by finite displacements in r²SCAN", "program": "The DFT code for the forces and phonopy 4.13 for the interpolation, with our own scripts for the force constants and sums", "known_error": "In our tests on crystals that r²SCAN makes metals without moments, the entropy at 298 K was typically 2% from the measured one and at worst 13% too low (13 crystals), the highest optical frequency at Γ, without any longitudinal shift, typically 4% and at worst 14% (14), and the zone's boundary wasn't tested."}, "notes": ["The force constants are from frozen waves at 13 distinct wavevectors, on a superlattice that is at least 9 Å across. One 10.5 Å across wasn't run, since it might have passed our limits on one calculation's memory, time or number of runs.", "The k-mesh stands for a supercell 37 Å across, and not the 48 or more that we aim at in a metal, to keep within our limits on one calculation's memory and time.", "The electrons are smeared by 0.15 eV, which weakens any anomaly that comes from the Fermi surface.", "On a superlattice under 10 Å across the displacements may be off by 5% or more, since it has few of the long waves on which they rest.", "The sums over the modes are given whether or not the crystal survives to each temperature, and leave out anharmonicity, thermal expansion and the electrons' part.", "The k-points can move a metal's low modes far: in our tests a denser mesh raised one by half in one metal, and made a large imaginary one real in another.", "An instability that the Fermi surface causes between the calculated wavevectors could be missed, as could a weak one to a uniform strain.", "The Debye temperature is that of a Debye spectrum with the same mean frequency, and can lie far from the usual one, which rests on the sound waves.", "The dispersion's lines are in the reciprocal axes of the conventional cell, and run from Γ up to the wave that doubles the primitive cell. A point with * is interpolated, which is least sure for the lowest branches, and can make a real mode imaginary. On a superlattice under 10 Å across, a low mode with * can be off by half or more, as one was in our test of HfVGe.", "Wavevectors q are in the reciprocal axes of the conventional cell. After ≡ comes the shortest equivalent one."], "structure": {"cell": {"a": 3.24, "b": 37.634, "c": 3.141}, "sites": [["Nb", "4c", 0, 0.0358, 0.25], ["Nb", "4c", 0, 0.6618, 0.25], ["Nb", "4c", 0, 0.7807, 0.25], ["Nb", "4c", 0, 0.8946, 0.25], ["B", "4c", 0, 0.4398, 0.25], ["B", "4c", 0, 0.4882, 0.25], ["B", "4c", 0, 0.5856, 0.25], ["C", "4c", 0, 0.7201, 0.25], ["C", "4c", 0, 0.8382, 0.25]], "relaxed_in": "r²SCAN", "starting_structure": "a measured one from the Crystallography Open Database"}, "values": {"has_imaginary_modes": false, "highest_frequency_cm-1": 776, "optical_frequencies_at_gamma_cm-1": [80, 83, 95, 97, 130, 142, 158, 158, 167, 175, 204, 205, 209, 210, 211, 217, 218, 226, 238, 270, 281, 442, 459, 473, 487, 493, 513, 517, 518, 521, 524, 534, 537, 542, 545, 546, 550, 553, 562, 586, 596, 598, 629, 648, 649, 664, 708, 709, 739, 772, 776], "frequencies_at_zone_boundary_cm-1": {"q = (1, 0, 0) ≡ (0, 1, 0)": [43, 44, 46, 47, 71, 81, 125, 130, 131, 132, 164, 188, 189, 191, 199, 206, 213, 214, 217, 218, 226, 237, 271, 280, 443, 459, 473, 487, 493, 514, 517, 517, 522, 524, 532, 540, 541, 544, 548, 551, 552, 563, 586, 596, 598, 631, 641, 656, 663, 708, 708, 739, 772, 776], "q = (1/2, 1/2, 0)": [98, 98, 138, 138, 160, 160, 165, 165, 199, 200, 206, 213, 215, 220, 220, 230, 234, 235, 246, 248, 253, 254, 272, 272, 415, 422, 455, 479, 494, 537, 574, 574, 580, 589, 589, 595, 596, 602, 602, 610, 621, 621, 627, 628, 632, 639, 659, 680, 680, 718, 722, 724, 753, 762], "q = (0, 0, 1/2)": [124, 124, 142, 142, 171, 171, 184, 184, 194, 194, 214, 214, 219, 219, 220, 220, 242, 242, 251, 251, 267, 267, 277, 277, 432, 432, 541, 541, 554, 554, 562, 562, 577, 577, 579, 579, 591, 591, 610, 610, 634, 634, 642, 642, 661, 661, 679, 679, 688, 688, 731, 731, 745, 745], "q = (1, 0, 1/2) ≡ (0, 1, 1/2)": [124, 124, 142, 142, 171, 171, 184, 184, 196, 196, 208, 208, 220, 220, 224, 224, 242, 242, 252, 252, 265, 265, 278, 278, 432, 432, 541, 541, 554, 554, 562, 562, 577, 577, 579, 579, 591, 591, 610, 610, 634, 634, 642, 642, 661, 661, 680, 680, 688, 688, 731, 731, 745, 745], "q = (1/2, 1/2, 1/2)": [187, 187, 200, 200, 214, 214, 224, 224, 229, 229, 231, 231, 236, 236, 238, 238, 243, 243, 251, 251, 253, 253, 276, 276, 462, 462, 519, 519, 537, 537, 562, 562, 573, 573, 585, 585, 587, 587, 606, 606, 611, 611, 634, 634, 639, 639, 677, 677, 681, 681, 712, 712, 743, 743]}, "dispersion_cm-1": {"(ζ, 0, 0)": {"ζ = 0": [0, 0, 0, 80, 83, 95, 97, 130, 142, 158, 158, 167, 175, 204, 205, 209, 210, 211, 217, 218, 226, 238, 270, 281, 442, 459, 473, 487, 493, 513, 517, 518, 521, 524, 534, 537, 542, 545, 546, 550, 553, 563, 586, 596, 598, 629, 648, 649, 664, 708, 709, 739, 772, 776], "ζ = 1/2": [97, 98, 138, 138, 160, 160, 165, 165, 200, 200, 206, 214, 214, 219, 220, 230, 234, 235, 246, 248, 253, 254, 272, 272, 415, 422, 455, 479, 494, 537, 574, 574, 580, 589, 589, 595, 596, 602, 602, 610, 621, 621, 627, 628, 632, 639, 659, 680, 680, 718, 722, 724, 753, 762], "ζ = 1": [43, 44, 46, 47, 71, 81, 125, 130, 131, 132, 164, 188, 189, 191, 199, 206, 213, 214, 217, 218, 226, 237, 271, 280, 443, 459, 473, 487, 493, 514, 517, 517, 522, 524, 532, 540, 541, 544, 548, 551, 552, 563, 586, 596, 598, 631, 641, 656, 663, 708, 708, 739, 772, 776]}, "(0, ζ, 0)": {"ζ = 0": [0, 0, 0, 80, 83, 95, 97, 130, 142, 158, 158, 167, 175, 204, 205, 209, 210, 211, 217, 218, 226, 238, 270, 281, 442, 459, 473, 487, 493, 513, 517, 518, 521, 524, 534, 537, 542, 545, 546, 550, 553, 563, 586, 596, 598, 629, 648, 649, 664, 708, 709, 739, 772, 776], "ζ = 1/2": [22, 23, 39, 65, 67, 108, 109, 112, 146, 148, 156, 177, 182, 199, 203, 208, 212, 213, 217, 218, 226, 238, 271, 281, 442, 459, 473, 487, 493, 513, 517, 517, 522, 524, 533, 539, 542, 545, 547, 550, 552, 563, 586, 596, 598, 630, 643, 653, 664, 708, 709, 739, 772, 776], "ζ = 1": [43, 44, 46, 47, 71, 81, 125, 130, 131, 132, 164, 188, 189, 191, 199, 206, 213, 214, 217, 218, 226, 237, 271, 280, 443, 459, 473, 487, 493, 514, 517, 517, 522, 524, 532, 540, 541, 544, 548, 551, 552, 563, 586, 596, 598, 631, 641, 656, 663, 708, 708, 739, 772, 776]}, "(0, 0, ζ)": {"ζ = 0": [0, 0, 0, 80, 83, 95, 97, 130, 142, 158, 158, 167, 175, 204, 205, 209, 210, 211, 217, 218, 226, 238, 270, 281, 442, 459, 473, 487, 493, 513, 517, 518, 521, 524, 534, 537, 542, 545, 546, 550, 553, 563, 586, 596, 598, 629, 648, 649, 664, 708, 709, 739, 772, 776], "ζ = 1/4*": [120, 123, 140, 156, 163, 168, 168, 171, 188, 190, 196, 197, 202, 205, 217, 226, 231, 232, 240, 240, 244, 248, 273, 276, 436, 445, 520, 524, 536, 540, 544, 548, 550, 554, 555, 560, 561, 561, 569, 578, 578, 590, 591, 592, 597, 613, 640, 661, 666, 704, 724, 738, 754, 769], "ζ = 1/2": [124, 124, 142, 142, 171, 171, 184, 184, 194, 194, 214, 214, 219, 219, 220, 220, 242, 242, 251, 251, 267, 267, 277, 277, 432, 432, 541, 541, 554, 554, 562, 562, 577, 577, 579, 579, 591, 591, 610, 610, 634, 634, 642, 642, 661, 661, 679, 679, 688, 688, 731, 731, 745, 745]}}, "density_of_states": {"bin_width_cm-1": 40, "percent_of_modes": [0, 0, 2, 5, 10, 16, 10, 0, 0, 0, 2, 2, 3, 8, 15, 9, 6, 3, 5, 1]}, "mean_frequency_cm-1": 425, "mean_frequency_by_element_cm-1": {"Nb": 216, "B": 598, "C": 584}, "debye_temperature_of_the_mean_frequency_K": 816, "widest_gap_cm-1": 134, "branch_groups": [{"branches": 24, "range_cm-1": [0, 281], "kinetic_energy_percent": {"Nb": 97}}, {"branches": 30, "range_cm-1": [415, 776], "kinetic_energy_percent": {"B": 59, "C": 39}}], "zero_point_energy_meV_per_atom": 79.1, "vibrational_free_energy_meV_per_atom": {"50 K": 79, "100 K": 78, "200 K": 72, "298 K": 60, "600 K": -12, "1000 K": -161}, "vibrational_entropy_J_per_K_mol_atoms": {"50 K": 0.4, "100 K": 2.8, "200 K": 9.2, "298 K": 15.3, "600 K": 29.5, "1000 K": 41.4}, "isochoric_heat_capacity_J_per_K_mol_atoms": {"50 K": 1.5, "100 K": 5.9, "200 K": 12.9, "298 K": 17.4, "600 K": 22.5, "1000 K": 24.0}, "isochoric_specific_heat_at_298_K_J_per_g_K": 0.366, "mean_on_site_force_constant_N_per_m": {"Nb": 288, "B": 236, "C": 246}, "rms_displacement_along_one_axis_at_298_K_Å": {"Nb": 0.049, "B": 0.06, "C": 0.058}, "rms_displacement_along_one_axis_at_0_K_Å": {"Nb": 0.03, "B": 0.053, "C": 0.05}, "rms_displacement_by_axis_at_298_K_Å": {"Nb": {"a": 0.05, "b": 0.048, "c": 0.049}, "B": {"a": 0.06, "b": 0.063, "c": 0.057}, "C": {"a": 0.059, "b": 0.057, "c": 0.059}}}, "ground_state": {"method": "r²SCAN", "program": "dft", "energy_above_hull_meV_per_atom": 0, "magnetic_order": "none"}, "notes_on_the_results": {"notes": ["The zone's boundary is listed only where a wave doubles the cell. The softest mode there has 85% of its kinetic energy on Nb and 13% on B, and moves the atoms mostly along c."]}, "run_times": {"this_property": ["r²SCAN single point, 168 runs: from 22 s (18 atoms, 480 k-points) to 20 min (144 atoms, 60 k-points) on 16 vCPUs (Intel Xeon), summing to 15 h.", "phonopy, phonon spectrum and thermal properties from given force constants (18 atoms): 4 s on 4 vCPUs (Intel Xeon).", "phonopy, phonon density of states from given force constants (18 atoms): 3 s on 4 vCPUs (Intel Xeon).", "phonopy, phonon dispersion from given force constants (18 atoms): 2 s on 4 vCPUs (Intel Xeon).", "Together these used 233 vCPU-hours."]}}